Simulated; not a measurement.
{"formula": "BiMnS2Br", "space_group": "C2/m", "property": "magnetic ordering temperature, exchange couplings and magnons", "method": {"name": "r²SCAN linear response, with a classical Monte Carlo", "program": "The DFT code and UppASD 6.0.2"}, "notes": ["These values belong to the calculated collinear order, which may well not be the real one, and another order would have others.", "The spins are turned slightly, with all the electrons free to relax, and the energy is mapped on E = −Σ J e·e over pairs of unit vectors, so a positive J favours parallel spins.", "The model leaves out anisotropy, which can hold a collinear order against a small gain.", "The Curie–Weiss temperature is much rougher than an ordering temperature, and can have the wrong sign where couplings compete.", "A coupling's neighbours are the number of such pairs that an atom of its first site has, on average.", "With the same couplings, quantum spins S would have mean-field and Curie–Weiss temperatures (S + 1)/S times as large as these classical ones.", "An element's sites are numbered as they come in the structure.", "The values leave out spin–orbit coupling.", "The remaining notes are on the crystal's structure and ground state.", "Without spin–orbit coupling, the gap in r²SCAN of a compound of Pb, Bi or Po can be far wider than the real one, as it is in PbTe and Bi₂Te₃.", "With spin–orbit coupling a gap in r²SCAN is usually too narrow, so it needn't be nearer the real one than the gap without.", "r²SCAN can choose the wrong magnetic order, or give one to a crystal that really has none."], "caution": "Some of these results are doubtful; see the notes after them.", "structure": {"cell": {"a": 12.711, "b": 3.938, "c": 9.492, "beta": 91.71}, "sites": [["Bi", "4i", 0.287, 0, 0.1975], ["Mn", "2a", 0, 0, 0], ["Mn", "2c", 0, 0, 0.5], ["S", "4i", 0.0709, 0, 0.7552], ["S", "4i", 0.3629, 0, 0.9462], ["Br", "4i", 0.3652, 0, 0.5633]], "relaxed_in": "r²SCAN", "starting_structure": "a calculated one from the Materials Project"}, "values": {"neel_temperature_K": null, "mean_field_temperature_K": null, "curie_weiss_temperature_K": -108, "model_keeps_the_order": false, "magnon_bandwidth_meV": null, "mean_spins_with_what_they_induce_μB": {"Mn1": 4.96, "Mn2": 4.96}, "chief_couplings": [{"pair": "Mn1–Mn1", "distance_Å": 3.94, "neighbours": 2, "spins": "opposed", "J_meV": -2.76}, {"pair": "Mn1–Mn1", "distance_Å": 6.65, "neighbours": 4, "spins": "half opposed", "J_meV": 0.28}, {"pair": "Mn1–Mn1", "distance_Å": 8.68, "neighbours": 4, "spins": "half opposed", "J_meV": -2.29}, {"pair": "Mn2–Mn2", "distance_Å": 3.94, "neighbours": 2, "spins": "opposed", "J_meV": -1.57}, {"pair": "Mn2–Mn2", "distance_Å": 7.88, "neighbours": 2, "spins": "parallel", "J_meV": -0.42}, {"pair": "Mn1–Mn2", "distance_Å": 4.75, "neighbours": 2, "spins": "opposed", "J_meV": -7.75}, {"pair": "Mn1–Mn2", "distance_Å": 9.8, "neighbours": 4, "spins": "half opposed", "J_meV": -0.66}]}, "ground_state": {"method": "r²SCAN", "program": "dft", "energy_above_hull_meV_per_atom": 0, "magnetic_order": "antiferromagnetic"}, "notes_on_the_results": {"notes": ["In this calculation it is an insulator.", "All of one atom's couplings add up to: Mn1 +20.7, Mn2 +17.8 meV. In such a sum each counts as positive where it favours this order. The model fades them out between 7 and 14 Å, and each sum is of the faded ones, though the chief couplings are given whole. In the model, parallel spins lie 24 meV per spin above this order, with the structure held.", "Cooled in UppASD, the model ends in a spiral or canted state, 0.82 meV per spin below this order. That gain is 7.8% of the cooled state's energy. In that state the Mn1–Mn1 pairs at 8.68 Å that are parallel in this order have a mean cosine of −0.91, and the Mn1–Mn2 pairs at 9.80 Å that are opposed in this order have a mean cosine of +0.91.", "In a classical Monte Carlo (UppASD) the cooled state orders at 45 K, against 84 K in mean field. Since that state isn't the collinear order that was calculated, neither of its temperatures is given as a value. Couplings from small turns may not hold so far from the calculated order, so they suggest only that turning some spins would lower it.", "The response is on a k-mesh of 48 points, with a smearing of 0.05 eV.", "For Cr, Mn, Fe and Ni, r²SCAN's couplings are usually too strong (judging by Alaei et al., arXiv:2504.15764). Classical spins order too low, which partly hides that in the temperature."]}, "run_times": {"this_property": ["r²SCAN single point (20 atoms, 36 k-points, spin-polarised, light settings): 8 s on 16 vCPUs (AMD EPYC).", "r²SCAN single point with exchange couplings (20 atoms, 48 k-points, spin-polarised): 2.8 min on 16 vCPUs (Intel Xeon).", "UppASD, classical Heisenberg Monte Carlo temperature scan with the model's ground state (4 spins and 192 couplings per cell, supercells of some thousands of spins): 2.1 min on 2 vCPUs (AMD EPYC).", "Together these used 50 vCPU-minutes."]}}